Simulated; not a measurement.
{"subject": "A step of wet etching: the Si–Si bond of SiH–Si under the dimer of a nine-atom cage cut from Si(100) and capped with H, attacked in water by peracetic acid, as an oxidant, with 3 further water molecules", "context": "The cluster is a free molecule that stands for one site of silicon, with no lattice to hold it. The etchant is met in mixtures of HF, H₂O₂ and acetic acid. Clusters and etchants are crossed systematically, so this needn't be a workable etch, and one step's rate isn't a film's etch rate.", "cluster_smiles": "[SiH2]1[SiH]2[SiH2][SiH]3[SiH2][SiH]1[SiH:1]([SiH2]2)[SiH2:2]3", "etchant_smiles": "[OH:3][O:4]C(C)=O", "numbered_atoms": "1 is the centre, 2 leaves it, and 3 or an atom like it attacks, and parts from 4. Protons on N, O, S and halogens are free to move, so the names are of the starting forms.", "total_charge": 0, "method": {"search": "A learned potential (OrbMol-v2), with a correction for the solvent that we fitted to DFT, searched at random for the complexes, intermediates and saddles, with protons passing directly or by way of the other molecules. It kept only paths on which the named etchant breaks the named bond, though a water may bind the centre too, and which leave the cluster's other bonds whole. So an attack by another of the molecules, on another bond or on a capping group may be faster. Most of that search ran on a quicker network that we taught to copy the potential, which then refined the lowest. All structures are closed shells, so no path by way of radicals, or of the solid's own electrons and holes, was searched.", "structures_and_vibrations": "B3LYP-D4 in PySCF, in a C-PCM continuum of water with SMD's radii (but at least 2 Å for metals), then converged the lowest candidates, followed each saddle downhill to both its ends by relaxations in short steps, and gave the vibrations, by differences of its forces. Its basis is def2-SVP on H to F, and def2-TZVP on heavier atoms without the main groups' f functions, with diffuse functions on N, chalcogens and halogens. Every structure, vibration and energy here is from DFT or beyond. ", "energies": "Final energies are single points by PySCF, in the def2-TZVPD basis with density fitting, in SMD's continuum of water at 25 °C, with SMD18's radii for Br and I and at least 2 Å for each metal. Elements past Kr have def2's scalar-relativistic core potentials, and there is no other relativity, no spin–orbit coupling and no counterpoise correction. The second continuum is C-PCM, with 1.2 times the van der Waals radii (1.32 Å for H, and at least 2.4 Å for metals) and no surface tensions. The values in a vacuum are on the same structures. There most ions with two or more negative charges don't bind their last electrons, which only the basis holds in. CCSD(T) is a composite estimate of its basis limit in a vacuum, with ωB97M-V's solvation energy added: Hartree–Fock in quadruple zeta, MP2's correlation extrapolated from triple and quadruple zeta (both by PySCF), and Psi4's DLPNO-CCSD(T) less its local MP2 in triple zeta, with its normal cut-offs, but for a tight one on pairs and looser ones on triples. The bases are jun-cc-pV(n+d)Z for H, B to F and Al to Cl, cc-pwCVnZ for the d block, and aug-cc-pwCVnZ less its highest diffuse shell for the heavier p block, with core potentials from Cu on. The d block's outer cores and the heavier p block's d shells are correlated, and other cores are frozen. On 14 small reactions of ours, the local approximation was 0.014 eV (0.6% of their mean size) from canonical CCSD(T) on average, and at most 0.04 eV (3%), and bound every complex a little too weakly.", "charges_and_bond_orders": "Charges, Wiberg's bond orders (both in intrinsic atomic orbitals) and frontier levels are ωB97M-V's in SMD. Atoms are numbered by their lines in that point's own structure, and angles are in degrees.", "free_energies": "A free energy adds to each method's energy the zero-point and thermal terms of a rigid rotor and harmonic oscillator, with Grimme's free-rotor entropy for soft modes, at 1 mol/L. Each state is the lowest arrangement that was found for it, with no symmetry number or entropy of conformers, so values are for one bond. Changes of conformer and of hydrogen bonds, the moves of protons away from an intermediate's centre or within the reactants' and products' complexes, and a metal's uptake of water are all taken to be fast.", "barriers_and_rates": "The barrier is the largest rise in free energy along the path, from the separate reactants, their complex, or any intermediate that is reached before that rise's top. B3LYP-D4, with estimated thermal terms, judges which minima off the path are so reached. But where such a minimum seemed deep enough to raise the barrier, and its way in lay within about 30 kJ/mol of that top, ωB97M-V at 25 °C settles it for all methods. Every method's barrier is along the path that is lowest by ωB97M-V, which needn't be its own lowest. Rates are Eyring's, with no tunnelling or recrossing. The continuum is that of pure water at 25 °C at every temperature, which is a rough stand-in for a hot or concentrated bath, and its own entropy is counted in the energy. Bringing molecules together costs a gas's entropy here, so a barrier from the separate reactants probably grows too fast with temperature, by roughly 15 kJ/mol in 100 K, and these rates give no reliable activation energy."}, "known_errors": "These calculations missed their check against measurements, in every method. On 31 measured rates of molecules in water, ωB97M-V's barriers are 13 kJ/mol (17%) off on average, which is over a hundredfold in rate. It orders 49 of 53 clearly different pairs of molecules' rates rightly, but its differences are about as far off as the measured ones are large. Against 19 etch rates of Si, Ge and their compounds, each taken as one site's barrier, it's 27 kJ/mol (30%) off, and orders only 16 of 21 clear pairs rightly, so it doesn't predict selectivities. Its 22 activation energies are 30 kJ/mol (51%) too low on average. No molecule tested an oxidation, fluoride's attack on Si, or any bond of Si or Ge but Si–O, and nothing tested HfO₂, ZrO₂, a low-k film or any III–V compound but AlN. For Si–Si and Si–H bonds, ωB97M-V's barriers are 4 kJ/mol (5%) off on average against five etch rates of silicon, in baths with no oxidant. In our oxidations by peroxides, ωB97M-V is on average 14 kJ/mol (about 12% of the barrier) above CCSD(T) at 100 highest saddles whose O–O is over 1.7 Å, by up to 49, but on average level with it at 292 shorter ones. So a barrier with a long O–O is probably too high, and its choice between two mechanisms with unlike O–O lengths is unreliable. The products' complex is the lowest oxidised form that was found, which may lie further steps beyond the last saddle. In our own tests, three new searches in place of the one, with an earlier and less thorough way of following them up, moved 102 barriers by 4 kJ/mol (6%) on average, 13 of them by over 10, and by at most 26. Converging and vibrating the structures again in a triple-zeta basis on every atom moved 21 smaller cases' barriers by 1.2 kJ/mol (1.4%) on average, and by at most 4. The forces leave out the grid's response. Adding it, on a finer grid, moved 34 structures' free energies by 0.3 kJ/mol on average (0.4% of a typical barrier), and by at most 3.", "separate_reactants": {"about": "The zero of every level is the cluster alone at 1 mol/L, and the etchant together with its waters at 1 mol/L, each in the continuum.", "cluster": {"centre": "Si8", "centre's_charge": 0.04, "centre's_neighbours": [{"atoms": "Si8–Si7", "group": "SiH₂(Si), which leaves", "length_ang": 2.353, "bond_order": 0.99, "charge": 0.24}, {"atoms": "Si8–Si4", "group": "SiH(Si)(Si)", "length_ang": 2.376, "bond_order": 0.98, "charge": 0.05, "angle_from_the_leaving_atom": 105}, {"atoms": "Si8–Si9", "group": "SiH₂(Si)", "length_ang": 2.353, "bond_order": 0.99, "charge": 0.24, "angle_from_the_leaving_atom": 105}, {"atoms": "Si8–H21", "group": "H", "length_ang": 1.489, "bond_order": 0.96, "charge": -0.08, "angle_from_the_leaving_atom": 114}], "highest_filled_eV": -8.945, "lowest_empty_eV": 0.28}, "etchant_with_its_waters": {"molecules": "C₂H₄O₃ + 3 H₂O", "highest_filled_eV": -11.032}}, "mechanism": "oxidation in several steps", "lowest_path_found": [{"point": "the reactants' complex", "molecules": "Si₉H₁₄ + C₂H₄O₃ + 3 H₂O", "free_energy_at_25_C_kJ_per_mol": {"ωB97M-V": 21.2, "PBE0-D3(BJ)": 19.8, "r²SCAN-D4": 23.1, "LC-ωPBE-D3(BJ)": 18.2, "ωB97M-V in C-PCM": 33.5}, "energy_without_thermal_terms_by_ωB97M-V_kJ_per_mol": -33.1, "centre": "Si7", "centre's_charge": 0.05, "centre's_neighbours": [{"atoms": "Si7–Si9", "group": "SiH₂(Si), which leaves", "length_ang": 2.353, "bond_order": 0.99, "charge": 0.24}, {"atoms": "Si7–Si6", "group": "SiH(Si)(Si)", "length_ang": 2.375, "bond_order": 0.97, "charge": 0.04, "angle_from_the_leaving_atom": 105}, {"atoms": "Si7–Si8", "group": "SiH₂(Si)", "length_ang": 2.353, "bond_order": 0.99, "charge": 0.25, "angle_from_the_leaving_atom": 105}, {"atoms": "Si7–H27", "group": "H", "length_ang": 1.489, "bond_order": 0.96, "charge": -0.08, "angle_from_the_leaving_atom": 114}]}, {"point": "held point 1", "what": "No clearly lower saddle was found for this part, in which Si9–O10 forms. So B3LYP-D4 held that bond at a series of lengths, and relaxed each structure from its neighbour, starting from an arrangement that the learned potential had searched for. This is that scan's highest point.", "scan's_lengths_ang": [2.0, 2.15, 2.31, 2.48], "scan's_B3LYP-D4_energies_above_a_minimum_with_the_bond_whole_kJ_per_mol": [0.6, -0.8, -1.8, -3.6], "free_energy_at_25_C_kJ_per_mol": {"ωB97M-V": 88.0, "PBE0-D3(BJ)": 84.5, "r²SCAN-D4": 75.6, "LC-ωPBE-D3(BJ)": 94.1, "ωB97M-V in C-PCM": 102.4}, "energy_without_thermal_terms_by_ωB97M-V_kJ_per_mol": 31.5, "centre": "Si7", "centre's_charge": 0.01, "centre's_neighbours": [{"atoms": "Si7–Si9", "group": "SiH₂(O)(Si), which leaves", "length_ang": 2.357, "bond_order": 0.95, "charge": 0.47}, {"atoms": "Si7–Si6", "group": "SiH(Si)(Si)", "length_ang": 2.371, "bond_order": 0.97, "charge": 0.04, "angle_from_the_leaving_atom": 110}, {"atoms": "Si7–Si8", "group": "SiH₂(Si)", "length_ang": 2.358, "bond_order": 0.99, "charge": 0.23, "angle_from_the_leaving_atom": 105}, {"atoms": "Si7–H27", "group": "H", "length_ang": 1.491, "bond_order": 0.95, "charge": -0.1, "angle_from_the_leaving_atom": 115}], "other_changing_bonds": [{"atoms": "Si9–O10", "length_ang": 2.0, "bond_order": 0.29}]}, {"point": "intermediate 1", "what": "an intermediate with the bond whole", "molecules": "Si₉C₂H₁₇O₃⁻ + H₃O⁺ + 2 H₂O", "free_energy_at_25_C_kJ_per_mol": {"ωB97M-V": 83.4, "PBE0-D3(BJ)": 79.2, "r²SCAN-D4": 69.4, "LC-ωPBE-D3(BJ)": 90.6, "ωB97M-V in C-PCM": 93.2}, "energy_without_thermal_terms_by_ωB97M-V_kJ_per_mol": 32.6, "centre": "Si7", "centre's_charge": 0.01, "centre's_neighbours": [{"atoms": "Si7–Si9", "group": "SiH₂(O)(Si), which leaves", "length_ang": 2.371, "bond_order": 0.92, "charge": 0.48}, {"atoms": "Si7–Si6", "group": "SiH(Si)(Si)", "length_ang": 2.371, "bond_order": 0.97, "charge": 0.04, "angle_from_the_leaving_atom": 110}, {"atoms": "Si7–Si8", "group": "SiH₂(Si)", "length_ang": 2.358, "bond_order": 0.99, "charge": 0.23, "angle_from_the_leaving_atom": 104}, {"atoms": "Si7–H27", "group": "H", "length_ang": 1.49, "bond_order": 0.95, "charge": -0.1, "angle_from_the_leaving_atom": 117}], "imaginary_modes_counted_as_real_per_cm": ["7i"]}, {"point": "saddle 1", "what": "Between the two ends of its descents, Si7–O10 forms, Si7–Si9 breaks and O10–O11 breaks.", "unstable_mode_per_cm": "469i", "that_mode_mostly_changes": ["O10–O11", "Si7–O10"], "free_energy_at_25_C_kJ_per_mol": {"ωB97M-V": 108.4, "PBE0-D3(BJ)": 95.4, "r²SCAN-D4": 65.4, "LC-ωPBE-D3(BJ)": 128.9, "ωB97M-V in C-PCM": 118.8}, "energy_without_thermal_terms_by_ωB97M-V_kJ_per_mol": 56.0, "centre": "Si7", "centre's_charge": 0.01, "centre's_neighbours": [{"atoms": "Si7–Si9", "group": "SiH₂(O)(Si), which leaves", "length_ang": 2.446, "bond_order": 0.76, "charge": 0.57}, {"atoms": "Si7–Si6", "group": "SiH(Si)(Si)", "length_ang": 2.373, "bond_order": 0.96, "charge": 0.04, "angle_from_the_leaving_atom": 109}, {"atoms": "Si7–Si8", "group": "SiH₂(Si)", "length_ang": 2.359, "bond_order": 0.99, "charge": 0.23, "angle_from_the_leaving_atom": 102}, {"atoms": "Si7–O10", "group": "O(O)(Si)", "length_ang": 2.604, "bond_order": 0.14, "charge": -0.54, "hydrogen_bonds_accepted": 1, "angle_from_the_leaving_atom": 42}, {"atoms": "Si7–H27", "group": "H", "length_ang": 1.488, "bond_order": 0.94, "charge": -0.1, "angle_from_the_leaving_atom": 122}], "other_changing_bonds": [{"atoms": "Si9–O10", "length_ang": 1.822, "bond_order": 0.44}, {"atoms": "O10–O11", "length_ang": 1.604, "bond_order": 0.78}]}, {"point": "the products' complex", "molecules": "Si₉H₁₄O + C₂H₄O₂ + 3 H₂O", "free_energy_at_25_C_kJ_per_mol": {"ωB97M-V": -455.3, "PBE0-D3(BJ)": -431.9, "r²SCAN-D4": -437.6, "LC-ωPBE-D3(BJ)": -450.0, "ωB97M-V in C-PCM": -448.2}, "energy_without_thermal_terms_by_ωB97M-V_kJ_per_mol": -515.8, "centre": "Si7", "centre's_charge": 0.68, "centre's_neighbours": [{"atoms": "Si7–Si9", "group": "SiH₂(O)(Si), which leaves", "length_ang": 3.11, "bond_order": 0, "charge": 0.85}, {"atoms": "Si7–Si6", "group": "SiH(Si)(Si)", "length_ang": 2.369, "bond_order": 0.95, "charge": -0.01}, {"atoms": "Si7–Si8", "group": "SiH₂(Si)", "length_ang": 2.364, "bond_order": 0.95, "charge": 0.19}, {"atoms": "Si7–O10", "group": "O(Si)", "length_ang": 1.675, "bond_order": 0.7, "charge": -0.98, "hydrogen_bonds_accepted": 1}, {"atoms": "Si7–H27", "group": "H", "length_ang": 1.481, "bond_order": 0.93, "charge": -0.12}], "imaginary_modes_counted_as_real_per_cm": ["2i"]}], "barrier": {"at_25_C_kJ_per_mol": {"ωB97M-V": 108.4, "PBE0-D3(BJ)": 95.4, "r²SCAN-D4": 75.6, "LC-ωPBE-D3(BJ)": 128.9, "ωB97M-V in C-PCM": 118.8}, "range_over_the_methods_kJ_per_mol": 53.3, "that_range_as_percent_of_ωB97M-V's_barrier": 49, "by_ωB97M-V_it_runs": "from the separate reactants to saddle 1", "its_parts_by_ωB97M-V_kJ_per_mol": {"energy_in_a_vacuum": 101.5, "the_continuum": -45.5, "zero_point_energy": -2.6, "thermal_enthalpy": 0.6, "minus_T_times_entropy": 54.4}, "the_same_rise_by_the_structures'_B3LYP-D4_kJ_per_mol": 103.0}, "rates": [{"celsius": 25, "barrier_by_ωB97M-V_kJ_per_mol": 108.4, "log10_of_the_rate_per_second_with_1_mol_per_L_of_etchant": {"ωB97M-V": -6.2, "PBE0-D3(BJ)": -3.9, "r²SCAN-D4": -0.4, "LC-ωPBE-D3(BJ)": -9.8, "ωB97M-V in C-PCM": -8.0}, "log10_of_the_dilute_rate_constant_from_the_separate_reactants_by_ωB97M-V_L_per_mol_s": -6.2}, {"celsius": 80, "barrier_by_ωB97M-V_kJ_per_mol": 119.2, "log10_of_the_rate_per_second_with_1_mol_per_L_of_etchant": {"ωB97M-V": -4.8, "PBE0-D3(BJ)": -2.8, "r²SCAN-D4": 0.0, "LC-ωPBE-D3(BJ)": -7.8, "ωB97M-V in C-PCM": -6.3}}], "another_path": {"mechanism": "oxidation in one step", "points": ["the reactants' complex", {"point": "saddle 2", "what": "Between the two ends of its descents, Si7–O10 forms, Si9–O10 forms, Si7–Si9 breaks, O10–O11 breaks, H32 moves from O15 to O16, H37 moves from O17 to O15, H38 moves from O16 to O14 and H40 moves from O10 to O17.", "unstable_mode_per_cm": "484i", "that_mode_mostly_changes": ["O10–O11", "Si9–O10", "Si7–O10"], "free_energy_at_25_C_kJ_per_mol": {"ωB97M-V": 112.8, "PBE0-D3(BJ)": 100.0, "r²SCAN-D4": 71.7, "LC-ωPBE-D3(BJ)": 131.5, "ωB97M-V in C-PCM": 128.2}, "energy_without_thermal_terms_by_ωB97M-V_kJ_per_mol": 58.0, "centre": "Si7", "centre's_charge": 0.41, "centre's_neighbours": [{"atoms": "Si7–Si9", "group": "SiH₂(Si), which leaves", "length_ang": 2.436, "bond_order": 0.77, "charge": 0.19}, {"atoms": "Si7–Si6", "group": "SiH(Si)(Si)", "length_ang": 2.376, "bond_order": 0.94, "charge": 0.0, "angle_from_the_leaving_atom": 108}, {"atoms": "Si7–Si8", "group": "SiH₂(Si)", "length_ang": 2.47, "bond_order": 0.79, "charge": 0.09, "angle_from_the_leaving_atom": 90}, {"atoms": "Si7–O10", "group": "O(O)", "length_ang": 1.836, "bond_order": 0.42, "charge": -0.54, "hydrogen_bonds_accepted": 1, "angle_from_the_leaving_atom": 75}, {"atoms": "Si7–H27", "group": "H", "length_ang": 1.498, "bond_order": 0.89, "charge": -0.15, "angle_from_the_leaving_atom": 135}], "other_changing_bonds": [{"atoms": "Si9–O10", "length_ang": 2.633, "bond_order": 0.13}, {"atoms": "O10–O11", "length_ang": 1.606, "bond_order": 0.78}, {"atoms": "O15–H32", "length_ang": 1.056, "bond_order": 0.6}, {"atoms": "O15–H37", "length_ang": 1.064, "bond_order": 0.58}, {"atoms": "O16–H32", "length_ang": 1.45, "bond_order": 0.23}, {"atoms": "O17–H37", "length_ang": 1.428, "bond_order": 0.25}]}, "the products' complex"], "barrier_at_25_C_kJ_per_mol": {"ωB97M-V": 112.8, "PBE0-D3(BJ)": 100.0, "r²SCAN-D4": 71.7, "LC-ωPBE-D3(BJ)": 131.5, "ωB97M-V in C-PCM": 128.2}}, "net_reaction": {"about": "That bond's reaction with the neutral reagent, between separate molecules in the continuum with no explicit water, each at 1 mol/L but for water, which is pure. The path's own products may differ from these, as by taking up water. Against eight measured equilibria, ωB97M-V's net reactions are 28 kJ/mol (109%) too favourable for the four in which HF replaces a borate's OH, and 6 (47%) off on average for the rest.", "smiles": "CC(=O)OO + [SiH2]1[SiH]2[SiH2][SiH]3[SiH2][SiH]1[SiH2][SiH]3[SiH2]2 >> CC(=O)O + O1[SiH2][SiH]2[SiH2][SiH]3[SiH2][SiH]1[SiH]([SiH2]2)[SiH2]3", "free_energy_at_25_C_kJ_per_mol": {"ωB97M-V": -475.4, "PBE0-D3(BJ)": -447.9, "r²SCAN-D4": -455.5, "LC-ωPBE-D3(BJ)": -467.2, "CCSD(T)": -477.5, "ωB97M-V in C-PCM": -475.2}, "energy_without_thermal_terms_by_ωB97M-V_kJ_per_mol": -483.0}, "other_saddles_or_held_points": {"about": "These are the structures' own B3LYP-D4 energies, with no thermal terms, above the reactants' complex. None is on the paths above.", "list": [{"between": ["the reactants' complex", "an adduct"], "is_a_saddle": true, "energy_kJ_per_mol": 82.9, "changing_bonds_ang": ["Si–O 2.42"]}, {"between": ["the products' complex", "an adduct"], "is_a_saddle": true, "energy_kJ_per_mol": 85.5, "changing_bonds_ang": ["Si–Si 2.43", "Si–O 1.82", "Si–O 2.63", "O–O 1.59"]}]}, "starts_in_the_search": 6844, "series": ["A bond under the dimer of a nine-atom cage cut from Si(100) and capped with H, in which what changes is the centre's groups", "Si–Si bonds of a centre with H in cages cut from silicon, in which what changes is the site", "SiH–Si under the dimer of a nine-atom cage cut from Si(100) and capped with H with each etchant"], "structures_ang": {"the separate cluster": ["Si 0.179 0.973 -2.211", "Si -1.474 -0.580 -1.582", "Si -2.588 0.202 0.332", "Si -0.836 0.200 1.903", "Si 0.384 2.157 1.434", "Si 1.636 1.467 -0.430", "Si 2.528 -0.532 0.420", "Si 0.584 -1.581 1.232", "Si -0.446 -2.489 -0.679", "H 0.963 0.425 -3.353", "H -0.476 2.228 -2.677", "H -2.379 -0.870 -2.729", "H -3.673 -0.747 0.709", "H -3.185 1.555 0.165", "H -1.294 0.101 3.315", "H 1.299 2.521 2.551", "H -0.507 3.316 1.160", "H 2.668 2.452 -0.860", "H 3.221 -1.360 -0.605", "H 3.495 -0.233 1.513", "H 0.843 -2.577 2.307", "H 0.540 -3.127 -1.593", "H -1.480 -3.500 -0.323"], "the reactants' complex": ["Si 0.462 1.230 -0.604", "Si -1.665 1.386 -1.587", "Si -2.940 -0.499 -0.990", "Si -1.816 -2.505 -1.494", "Si 0.320 -2.467 -0.517", "Si 1.311 -0.680 -1.683", "Si 0.285 -0.692 -3.826", "Si -1.076 1.228 -3.854", "Si -1.220 -2.500 -3.765", "O 1.000 -0.087 4.062", "O 1.849 -0.710 3.095", "C 2.702 0.152 2.504", "C 3.638 -0.581 1.593", "O 2.707 1.348 2.716", "O 0.598 3.098 3.393", "O -1.350 -0.350 2.969", "O -1.886 2.275 2.601", "H 0.417 1.045 0.866", "H 1.259 2.451 -0.906", "H -2.397 2.636 -1.235", "H -3.241 -0.453 0.468", "H -4.239 -0.467 -1.719", "H -2.642 -3.678 -1.091", "H 1.020 -3.759 -0.757", "H 0.286 -2.215 0.949", "H 2.796 -0.741 -1.735", "H 1.256 -0.756 -4.952", "H -2.242 1.073 -4.764", "H -0.314 2.439 -4.270", "H -0.555 -3.785 -4.122", "H -2.373 -2.299 -4.685", "H 0.087 -0.204 3.629", "H 3.247 -1.566 1.311", "H 4.593 -0.715 2.127", "H 3.822 0.034 0.702", "H -0.988 2.629 2.821", "H 0.929 3.913 2.985", "H -1.609 0.582 2.738", "H -1.258 -0.811 2.121", "H -2.063 2.572 1.696", "H 1.290 2.426 3.210"], "held point 1": ["Si 0.849 -3.381 -3.275", "Si -1.320 -3.068 -2.435", "Si -1.436 -3.925 -0.248", "Si 0.150 -2.874 1.137", "Si 2.234 -3.393 0.198", "Si 2.108 -2.097 -1.760", "Si 0.703 -0.288 -1.150", "Si -1.335 -0.730 -2.253", "Si 0.174 -0.405 1.144", "O 0.087 1.590 1.259", "O 1.393 2.172 1.109", "C 1.407 3.269 0.333", "C 2.806 3.790 0.173", "O 0.410 3.749 -0.169", "O -0.972 2.714 3.419", "O -2.267 2.453 0.011", "O -3.069 3.312 2.228", "H 0.944 -2.857 -4.668", "H 1.276 -4.808 -3.300", "H -2.390 -3.616 -3.319", "H -2.819 -3.677 0.260", "H -1.275 -5.409 -0.304", "H 0.027 -3.533 2.481", "H 2.521 -4.822 -0.116", "H 3.345 -2.907 1.069", "H 3.421 -1.660 -2.315", "H 1.257 1.019 -1.605", "H -1.382 -0.095 -3.601", "H -2.508 -0.223 -1.484", "H 1.266 -0.357 2.159", "H -1.241 -0.216 1.582", "H -0.509 2.242 2.664", "H 2.805 4.873 0.366", "H 3.515 3.285 0.839", "H 3.109 3.629 -0.874", "H -1.099 2.048 4.113", "H -2.814 2.975 1.264", "H -3.177 4.279 2.191", "H -1.328 2.261 0.257", "H -2.659 1.590 -0.202", "H -2.207 3.091 2.818"], "intermediate 1": ["Si -1.275 -3.777 -2.497", "Si -1.636 -3.726 -0.178", "Si 0.398 -4.158 0.919", "Si 2.021 -2.572 0.296", "Si 2.320 -2.861 -2.008", "Si 0.259 -2.013 -2.754", "Si -0.354 -0.417 -1.112", "Si -2.095 -1.442 0.104", "Si 1.393 -0.184 0.474", "O 0.812 1.723 0.488", "O 1.511 2.465 1.516", "C 0.725 2.867 2.519", "C 1.511 3.580 3.579", "O -0.480 2.675 2.563", "O -2.455 2.354 0.706", "O 0.576 3.445 -1.478", "O -1.892 3.600 -1.406", "H -2.550 -3.521 -3.227", "H -0.730 -5.075 -2.984", "H -2.731 -4.630 0.276", "H 0.143 -4.090 2.390", "H 0.810 -5.565 0.635", "H 3.278 -2.956 1.023", "H 2.553 -4.242 -2.520", "H 3.441 -2.014 -2.513", "H 0.267 -1.447 -4.134", "H -0.844 0.836 -1.751", "H -3.431 -1.101 -0.464", "H -2.098 -1.029 1.535", "H 2.766 0.259 0.096", "H 1.109 -0.206 1.937", "H -1.686 2.406 1.326", "H 1.420 3.008 4.516", "H 2.569 3.684 3.310", "H 1.061 4.571 3.741", "H -3.203 2.743 1.186", "H -2.159 3.085 -0.531", "H -2.254 3.104 -2.161", "H 0.750 2.782 -0.739", "H 0.998 4.274 -1.203", "H -0.817 3.566 -1.473"], "saddle 1": ["Si -1.344 -3.672 -2.466", "Si -1.619 -3.713 -0.135", "Si 0.448 -4.215 0.862", "Si 2.058 -2.625 0.223", "Si 2.287 -2.817 -2.096", "Si 0.209 -1.921 -2.717", "Si -0.343 -0.374 -1.005", "Si -2.016 -1.438 0.273", "Si 1.522 -0.240 0.572", "O 0.794 1.429 0.489", "O 1.439 2.484 1.512", "C 0.605 2.840 2.467", "C 1.265 3.731 3.489", "O -0.569 2.490 2.546", "O -2.486 2.370 0.629", "O 0.717 3.228 -1.495", "O -1.731 3.679 -1.373", "H -2.639 -3.361 -3.135", "H -0.844 -4.959 -3.026", "H -2.709 -4.622 0.324", "H 0.263 -4.193 2.344", "H 0.842 -5.611 0.508", "H 3.335 -3.003 0.916", "H 2.489 -4.181 -2.663", "H 3.401 -1.958 -2.595", "H 0.167 -1.302 -4.073", "H -0.919 0.843 -1.640", "H -3.378 -1.049 -0.192", "H -1.920 -1.090 1.717", "H 2.908 0.179 0.195", "H 1.343 -0.347 2.052", "H -1.749 2.342 1.290", "H 1.362 3.155 4.423", "H 2.258 4.070 3.168", "H 0.610 4.592 3.683", "H -3.229 2.794 1.086", "H -2.074 3.135 -0.538", "H -2.148 3.298 -2.167", "H 0.834 2.527 -0.795", "H 1.245 3.988 -1.203", "H -0.681 3.518 -1.451"], "the products' complex": ["Si 3.052 2.516 1.043", "Si 3.747 0.447 1.919", "Si 2.310 -0.214 3.658", "Si 0.049 -0.221 3.006", "Si -0.453 1.847 2.020", "Si 0.951 1.964 0.136", "Si 1.263 -0.224 -0.718", "Si 3.387 -0.922 0.048", "Si -0.366 -1.858 1.366", "O 0.103 -1.277 -0.126", "O -2.408 0.970 -1.165", "C -3.300 0.021 -0.964", "C -4.044 0.149 0.334", "O -3.489 -0.893 -1.767", "O -0.383 -1.300 -4.485", "O -1.225 1.079 -3.478", "O -1.294 -2.573 -2.254", "H 2.948 3.588 2.069", "H 4.012 2.962 -0.005", "H 5.157 0.445 2.399", "H 2.694 -1.575 4.127", "H 2.466 0.723 4.805", "H -0.801 -0.514 4.195", "H -1.891 1.938 1.667", "H -0.129 2.961 2.953", "H 0.463 2.931 -0.884", "H 1.154 -0.274 -2.195", "H 4.413 -0.631 -0.992", "H 3.406 -2.379 0.351", "H 0.379 -3.115 1.635", "H -1.810 -2.176 1.267", "H -0.731 -2.222 -1.535", "H -3.347 -0.058 1.161", "H -4.409 1.177 0.465", "H -4.875 -0.565 0.371", "H -0.897 0.233 -3.881", "H -0.921 -1.597 -5.234", "H -1.949 0.904 -2.070", "H -0.435 1.630 -3.362", "H -2.117 -2.047 -2.164", "H -0.682 -1.850 -3.716"], "saddle 2": ["Si -0.907 3.591 2.023", "Si -0.760 4.354 -0.193", "Si -2.424 3.336 -1.496", "Si -2.180 1.002 -1.393", "Si -2.340 0.392 0.866", "Si -0.372 1.318 1.765", "Si 1.220 1.002 0.030", "Si 1.289 3.349 -0.737", "Si 0.011 0.360 -1.984", "O 1.175 -0.833 0.054", "O 1.825 -1.483 1.371", "C 1.049 -2.370 1.956", "C 1.634 -2.852 3.259", "O -0.035 -2.755 1.529", "O 0.703 -3.937 -2.350", "O -1.195 -3.326 -0.835", "O 2.546 -2.435 -1.605", "H -2.242 3.779 2.659", "H 0.091 4.314 2.862", "H -0.854 5.841 -0.305", "H -3.790 3.716 -1.033", "H -2.300 3.794 -2.910", "H -3.204 0.341 -2.255", "H -2.396 -1.088 1.014", "H -3.570 0.948 1.501", "H -0.015 0.652 3.052", "H 2.663 1.039 0.434", "H 1.636 3.595 -2.172", "H 2.335 4.083 0.050", "H -0.035 -1.036 -2.498", "H 0.517 1.193 -3.113", "H -0.123 -3.671 -1.748", "H 1.467 -3.934 3.348", "H 2.702 -2.617 3.348", "H 1.087 -2.347 4.072", "H 0.483 -3.720 -3.273", "H 1.516 -3.317 -2.054", "H -0.775 -2.991 -0.003", "H -1.723 -2.589 -1.181", "H 2.090 -1.794 -0.991", "H 3.199 -2.903 -1.062"]}, "run_times": ["search by a learned potential (OrbMol-v2) plus a model of solvation (41 atoms): 880 s on 32 vCPUs (AMD EPYC).", "convergence of saddles, with the descents to their ends, by B3LYP-D4 in C-PCM water, in PySCF, 5 runs (41 atoms): 2,031 to 7,133 s each on 32 vCPUs (AMD EPYC).", "relaxation of the lowest candidates by B3LYP-D4 in C-PCM water, in PySCF, 3 runs (41 atoms): 1,298 to 2,553 s each on 32 vCPUs (AMD EPYC, Intel Xeon).", "vibrations by B3LYP-D4 in C-PCM water, in PySCF, 14 runs (23 to 41 atoms): 396 to 2,365 s each on 32 vCPUs (AMD EPYC, Intel Xeon).", "def2-TZVPD single points in PySCF, in four functionals in SMD water, and in ωB97M-V also in C-PCM and a vacuum, 8 runs (41 atoms): 977 to 1,926 s each on 16 vCPUs (AMD EPYC, Intel Xeon).", "search by a learned potential (OrbMol-v2) plus a model of solvation, 5 runs (18 to 41 atoms): 33 to 823 s each on 16 vCPUs (AMD EPYC, Intel Xeon).", "relaxed scan of a bond by B3LYP-D4 in C-PCM water, in PySCF (41 atoms): 2,545 s on 32 vCPUs (AMD EPYC).", "relaxation of the lowest candidates by B3LYP-D4 in C-PCM water, in PySCF, 2 runs (23 to 24 atoms): 46 to 67 s each on 16 vCPUs (AMD EPYC).", "relaxation of the lowest candidates by B3LYP-D4 in C-PCM water, in PySCF, 3 runs (8 to 18 atoms): 30 to 246 s each on 4 vCPUs (AMD EPYC).", "vibrations by B3LYP-D4 in C-PCM water, in PySCF (18 atoms): 214 s on 16 vCPUs (AMD EPYC).", "search by a learned potential (OrbMol-v2) plus a model of solvation, 2 runs (8 to 9 atoms): 22 to 279 s each on 4 vCPUs (AMD EPYC).", "vibrations by B3LYP-D4 in C-PCM water, in PySCF, 2 runs (8 to 9 atoms): 50 to 58 s each on 4 vCPUs (AMD EPYC).", "def2-TZVPD single points in PySCF, in four functionals in SMD water, and in ωB97M-V also in C-PCM and a vacuum, 5 runs (8 to 24 atoms): 44 to 607 s each on 4 vCPUs (AMD EPYC)."]}